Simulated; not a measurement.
{"formula": "CaAgBi", "space_group": "P6_3mc", "property": "point defect", "of": {"defect": "O on Bi's site"}, "method": {"name": "HSE06 supercell at one k-point, with the atoms held where r²SCAN+rVV10 left them after a search in PBEsol, and corrected for its size", "program": "VASP 6.6.1, with our DFT code for the band gap and the permittivities, and pydefect 0.10.1 for the correction", "known_error": "Twenty donors' levels were 0.13 eV from measured ones on average, but the eight deeper than 0.1 eV were 0.3 off and the worst 1.2; those tests had no host whose gap r²SCAN closes."}, "notes": ["A shallow level's depth isn't the hybrid's own, since the model takes its mass and permittivity from the study in r²SCAN."], "caution": "Some of these results are doubtful; see the notes after them.", "structure": {"cell": {"a": 4.826, "c": 7.761}, "sites": [["Ca", "2a", 0, 0, 0], ["Ag", "2b", "1/3", "2/3", 0.1828], ["Bi", "2b", "1/3", "2/3", 0.7842]], "relaxed_in": "r²SCAN+rVV10", "starting_structure": "a calculated one from the Materials Project"}, "values": {"host_band_gap_eV": 0.13, "stable_charges": [0, -1], "transition_levels": [{"charges": "0/-1", "above_valence_band_eV": 0.0, "below_conduction_band_eV": 0.13, "kind": "shallow acceptor"}]}, "ground_state": {"method": "r²SCAN+rVV10", "program": "our DFT code", "energy_above_hull_meV_per_atom": 0, "magnetic_order": "none"}, "notes_on_the_results": {"notes": ["Charges from +1 to −3 were calculated, in a supercell of 48 atoms whose images lie 9.7 Å apart. There, at one mean-value k-point, away from Γ, VASP relaxed 21 defect structures with PBEsol, and then, with r²SCAN+rVV10, the best at each charge that the defect held. A relaxation stops, often at its first step in the second functional, once it is predicted to gain under 4 meV more in the first or 8 meV in the second, and that gain is counted. One that runs out of steps may have up to 50 meV left. The size correction (after Kumagai and Oba) uses a static permittivity of 27 to 34 by axis, from our DFT code's perturbation theory with r²SCAN. That functional gives this crystal a direct gap of only 0.12 eV, so the permittivity is a rough one, from a coarse k-mesh that avoids the points of high symmetry.", "VASP then ran HSE06 on four of the defect's structures and on the perfect cell, with the atoms held. Those are the states that were stable in r²SCAN or might become so, and the hybrid hasn't tested any other charge. The valence-band top is the perfect cell's highest level, moved by r²SCAN's step from its k-point to the true top, and the gap of 0.1 eV is HSE06's by our DFT code. Spin–orbit coupling is left out, and may narrow that gap by up to about 1 eV.", "As the Fermi level rises through the gap, the defect's charge goes from 0 to −1. (0/−1) is shallow: no deeper state of its hole was found, and a hydrogen-like model with a calculated band mass of 0.26 free-electron masses binds it by under 0.01 eV. No positive state was found to be stable in the gap.", "Counting from the valence-band top, the study from r²SCAN+rVV10's energies, in the same gap, has (0/−1) shallow, under 0.01 eV from the valence-band top by a hydrogen-like model; (−1/−3) at 0.05 eV.", "At a charge of −1, it has 3 Ca at 2.14 Å and 1 Ag at 2.50 Å, where Bi had 4 Ag at 2.90 to 3.09 Å and 6 Ca at 3.25 to 3.55 Å (of which 3 Ca are now 4.66 Å away and 3 Ag are now 3.59 Å away), and lies 1.5 Å off the site, and one Ag atom has moved 0.9 Å away from the defect's site.", "With so narrow a gap in r²SCAN the bands are far from parabolic, so the band mass is rough, and so is a shallow level's depth. Only the nearest neighbours are listed, so longer bonds may be left out.", "The remaining notes are on the crystal's structure and ground state.", "In r²SCAN+rVV10, a gap as narrow as this crystal's is often half the real one, or less.", "Spin–orbit coupling takes the ground state's density of states at the Fermi level from 0.00 to 0.04 per eV per atom."]}, "run_times": {"this_property": ["Our DFT code, r²SCAN single point, 2 runs (6 atoms): 6 s (75 k-points) and 9 s (320 k-points) on 4 vCPUs (AMD EPYC).", "Our DFT code, r²SCAN single point with band energies, 6 runs (6 atoms): from 9 s (196 k-points, bands at 3 k-points) to 20 s (196 k-points, bands at 88 k-points) on 4 vCPUs (AMD EPYC), summing to 73 s.", "Our DFT code, HSE06 single point with band energies, 4 runs (6 atoms, 144 k-points): from 43 s (bands at 2 k-points) to 2.6 min (bands at 13 k-points) on 16 vCPUs (AMD EPYC), summing to 8.4 min.", "Our DFT code, r²SCAN DFPT permittivity and Born charges with their ground state (6 atoms, 75 k-points): 3.6 min on 4 vCPUs (AMD EPYC).", "Our DFT code, r²SCAN DFPT Γ-point phonons with their ground state (6 atoms, 75 k-points): 12 min on 4 vCPUs (AMD EPYC).", "pydefect, finite-size charge corrections, 26 runs: 2 to 4 s each on 4 vCPUs (AMD EPYC), summing to 69 s.", "Its runs, timed or not, include those on the perfect crystal, and the semilocal search for the defect's structures."]}}